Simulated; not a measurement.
{"material": "amorphous Si₂N₂O", "defect": "In in place of Si", "method": "These results are calculated by density functional theory, in the hybrid HSE06 unless a key names another functional. The film is modelled by 6 periodic cells, with no surface, which were chosen from 32 for a low energy, a wide gap and few dangling bonds. First the learned potential PET-MAD-S 1.6 quenched 1 from the melt at about 60 K/ps, with springs to keep hot anions from pairing; learned NEP potentials quenched 5 from the melt at about 4 K/ps and a chosen density, with springs against gas molecules, and the learned PET-MAD-S 1.6 annealed those. r²SCAN then aged each by keeping whichever of over 100 local disturbances lowered it, and r²SCAN+rVV10 relaxed it to zero stress. Plain r²SCAN then relaxed its atoms once more. Each site is a random Si atom of a cell. The film only relaxes about the defect, and isn't melted or annealed with it, so an impurity that was there during growth may be bonded otherwise. Our plane-wave PAW DFT code relaxed each charge at fixed volume and spin, first in r²SCAN (500 eV) from distorted starts and from the neighbouring charges' structures, and then in HSE06 (450 eV) from the best of those, at the k-point (¼, ¼, ¼), with Γ too for the band edges. Spin–orbit coupling and zero-point motion are left out. Charged cells have Kumagai and Oba's correction, and vertical levels that of Gake et al., both in our own code, with the film's dielectric constants from perturbation theory in r²SCAN, at Γ in one to three of its cells.", "known_error": "In our tests, mostly on vacancies, H and main-group guests in oxides and nitrides, a site's thermodynamic level in HSE06 moved by 0.05 eV in VASP at the same structures (root mean square), by 0.2 in a cell four times as large, and by 0.2 with 60% more starts, which moved a mean of six sites by 0.1. Most hardly moved, and a few by 1 eV or more. Those starts moved HSE06's vertical levels by 0.4 eV, and formation energies in both HSE06 and r²SCAN by 0.2, apart from two sites in Si₃N₄. Where we compared them, HSE06's gaps of such cells lay from about 1.5 eV under measured ones (SiO₂ and AlN) to about 1 over (Nb₂O₅), so whether a level near an edge is in a real film's gap isn't settled.", "check_against_measurements": "We found no measured level of an identified defect in an amorphous nitride. In HSE06, eleven vertical levels in amorphous oxides were 0.9 eV from measured absorption, photoemission and detrapping energies (root mean square), which misses our bar of 0.6, though an absorption also has the attraction that these leave out. The error in a change was 1.2 eV, against 2.1 for predicting none. HSE06's thermodynamic levels in two silicate glasses failed against redox potentials in melts: under 80% of pairs were in order, and changes were worse than predicting none. A melt compensates each charge and these cells don't, and the errors follow the defect's charge, by about 1 eV for each unit.", "definitions": "A level is the Fermi level at which two relaxed charges are equal in energy, whatever barrier lies between them. A vertical level keeps the atoms of its first charge, and has no attraction between electron and hole. Each method's edges are its own highest filled and lowest empty levels of the same cell with nothing added. They can be tail states, and they and the film's own traps can lie on the miscoordinated atoms that a fast quench leaves. U is the level at which a charge gains an electron less that at which it loses one. It is given only at sites where every carrier is on or beside the defect, and the spin on the In changes in both steps with no bond between anions made or broken, so its mean needn't be the difference of the mean levels. A carrier counts as spread if under about half of it lies in a sphere of 15 atoms' volume. So small a cell can't hold a shallow, hydrogen-like state. A state with no unpaired electron is spin-restricted. Each method has its own state of each charge, which is the lowest that it found, except that one with a spread carrier has to be 0.7 eV lower to count, and one with a carrier trapped elsewhere 0.5 eV. Charges that weren't tried can be lower, as the film itself can trap further carriers. A bond is any contact within 0.45 Å of the covalent radii's sum that no third atom bridges at over 80°. Formation energies have the Fermi level at the method's own valence edge, and exchange atoms with tetragonal In and Si. They leave out what the glass itself gained, where undoing the defect shows a gain. If the In held all the change, its formal valence would be the charge plus 4. An atom's spin or share is that in its Voronoi cell.", "charges_tried": ["0", "−1", "−2"], "charges_left_out_as_too_large_for_the_cell": ["−3"], "site": "2 of 6", "place_angstrom": [4.92, 0.19, 9.16], "bonds_of_the_Si_that_was_there_in_r2scan": "O at 1.58, O at 1.61, O at 1.64, N at 1.71 Å", "the_host_cells_atoms_by_number_of_bonds_in_r2scan": {"N": {"3": 44}, "O": {"2": 21, "3": 1}, "Si": {"4": 43, "5": 1}}, "structure_before_relaxing_made_from_the_r2scan_host": {"lattice_angstrom": [[11.263, -0.016, 0.034], [-0.017, 10.903, 0.056], [0.034, 0.056, 10.665]], "positions_angstrom": {"N1": [6.02, 0.72, 3.54], "N2": [8.65, 7.94, 7.77], "N3": [4.71, 7.51, 4.01], "N4": [7.74, 3.04, 8.18], "N5": [6.32, 3.41, 5.76], "N6": [2.37, 7.29, 5.45], "N7": [6.5, 10.7, 0.97], "N8": [9.62, 5.68, 1.91], "N9": [10.69, 3.6, 8.2], "N10": [6.73, 6.62, 5.93], "N11": [1.25, 10.53, 1.09], "N12": [2.36, 8.03, 0.31], "N13": [1.79, 3.39, 8.07], "N14": [4.74, 6.95, 9.86], "N15": [2.64, 7.97, 8.29], "N16": [6.69, 5.69, 8.48], "N17": [4.61, 8.49, 6.54], "N18": [7.08, 6.24, 0.83], "N19": [3.99, 10.61, 2.2], "N20": [11.16, 1.14, 9.6], "N21": [6.16, 3.87, 10.51], "N22": [10.05, 3.63, 3.53], "N23": [0.13, 8.1, 6.72], "N24": [7.45, 0.67, 6.04], "N25": [9.88, 1.01, 4.5], "N26": [3.45, 3.3, 0.99], "N27": [0.91, 2.76, 0.24], "N28": [10.05, 10.53, 7.37], "N29": [9.3, 9.41, 5.38], "N30": [0.41, 9.38, 9.29], "N31": [7.08, 8.58, 10.02], "N32": [9.05, 10.04, 9.87], "N33": [0.37, 3.45, 5.36], "N34": [3.88, 5.75, 7.33], "N35": [4.93, 4.99, 4.56], "N36": [2.87, 6.47, 2.73], "N37": [0.07, 6.18, 4.13], "N38": [4.34, 9.75, 10.13], "N39": [4.14, 2.52, 3.79], "N40": [4.3, 4.11, 8.98], "N41": [4.5, 10.82, 5.25], "N42": [9.05, 2.83, 6.14], "N43": [6.81, 9.15, 4.66], "N44": [0.33, 7.7, 1.61], "O45": [0.87, 5.58, 6.73], "O46": [2.13, 9.99, 6.81], "O47": [8.67, 4.71, 10.08], "O48": [5.34, 8.25, 1.4], "O49": [2.15, 9.01, 3.32], "O50": [10.62, 1.09, 1.84], "O51": [9.45, 7.24, 10.31], "O52": [1.65, 5.37, 0.57], "O53": [4.24, 11.06, 7.78], "O54": [6.55, 0.19, 8.98], "O55": [9.15, 7.69, 3.39], "O56": [7.66, 3.94, 2.01], "O57": [3.64, 3.22, 6.32], "O58": [5.13, 4.85, 2.14], "O59": [8.9, 5.35, 7.1], "O60": [8.79, 10.11, 2.89], "O61": [8.21, 1.54, 2.19], "O62": [2.38, 0.68, 3.57], "O63": [4.5, 1.57, 9.88], "O64": [5.68, 2.27, 1.63], "O65": [7.86, 5.13, 4.17], "O66": [1.39, 3.97, 2.74], "Si67": [9.17, 3.78, 7.54], "Si68": [4.98, 9.83, 1.1], "Si69": [5.76, 7.96, 5.31], "Si70": [3.78, 10.08, 6.59], "Si71": [7.27, 4.25, 9.29], "Si72": [7.35, 10.28, 10.2], "Si73": [10.47, 6.95, 2.75], "Si74": [2.31, 10.43, 2.49], "Si75": [4.16, 0.69, 3.67], "Si76": [7.44, 2.35, 6.53], "Si77": [3.55, 8.22, 9.74], "Si78": [7.74, 6.49, 7.34], "Si79": [1.84, 6.79, 1.35], "Si80": [8.65, 8.37, 9.45], "Si81": [8.77, 5.95, 0.44], "Si82": [2.97, 7.76, 3.92], "Si83": [6.52, 4.7, 1.21], "Si84": [4.6, 3.12, 10.29], "Si85": [6.26, 10.78, 5.0], "Si86": [4.7, 3.4, 5.12], "Si87": [1.82, 3.86, 1.15], "Si88": [3.39, 7.29, 6.86], "Si89": [8.44, 8.99, 4.02], "Si90": [8.8, 4.58, 2.96], "Si91": [10.44, 10.63, 9.03], "Si92": [3.3, 4.08, 7.65], "Si93": [0.54, 2.77, 9.19], "Si94": [6.69, 1.04, 2.08], "Si95": [9.17, 0.13, 5.87], "Si96": [4.42, 5.98, 3.3], "Si97": [4.96, 5.7, 8.7], "Si98": [6.57, 5.06, 5.15], "Si99": [0.39, 1.11, 0.57], "Si100": [9.43, 0.71, 2.86], "Si101": [6.05, 7.44, 0.16], "Si102": [0.29, 4.42, 3.88], "Si103": [0.62, 4.0, 6.96], "Si104": [0.92, 8.96, 0.34], "Si105": [0.73, 6.83, 5.68], "Si106": [1.29, 8.92, 7.8], "Si107": [9.85, 8.82, 6.84], "Si108": [4.48, 3.11, 2.29], "Si109": [10.15, 2.64, 4.91], "In110": [4.92, 0.19, 9.16]}}, "gap_in_hse06_ev": 4.63, "gap_in_r2scan_ev": 3.67, "levels": [{"charges": "0/−1", "above_valence_edge_in_hse06_ev": 0.67, "below_conduction_edge_in_hse06_ev": 3.96, "above_valence_edge_in_r2scan_ev": 0.14, "notes_on_hse06": ["Here the spin changes on the atoms beside the In, and hardly on the In itself."]}, {"charges": "−1/−2", "above_valence_edge_in_hse06_ev": 4.53, "below_conduction_edge_in_hse06_ev": 0.1, "above_valence_edge_in_r2scan_ev": 3.79, "notes_on_hse06": ["Here a carrier lies mainly on the film's atoms beyond the defect's first neighbours at charge −2, in a trap that the film has anyway or that the defect made."]}], "vertical_levels": [{"from_charge": "0", "to_charge": "−1", "above_valence_edge_in_hse06_ev": 1.8, "below_conduction_edge_in_hse06_ev": 2.83}], "states_in_hse06": [{"charge": "0", "unpaired_electrons": 1, "carriers": "on or beside the defect", "lowest_of_the_charges_tried_at_fermi_levels": "below 0.67 eV", "formation_energy_in_r2scan_ev": 7.15, "bonds_of_the_added_In": "O at 1.92, O at 1.97, O at 1.98, N at 2.18 Å", "atoms_with_most_spin": [{"atom": "N38", "spin": 0.83, "from_the_added_atom_angstrom": 2.2, "bonds": "Si at 1.80, Si at 1.81, In at 2.18 Å"}], "other_minima": [{"uncorrected_energy_over_this_in_hse06_ev": -0.1, "unpaired_electrons": 1, "carriers": "some trapped elsewhere in the film"}, {"uncorrected_energy_over_this_in_hse06_ev": 0.06, "unpaired_electrons": 1, "carriers": "some trapped elsewhere in the film"}], "unpaired_electrons_tried_in_either_method": [1], "starts": {"HSE06": 3, "r²SCAN": 14}, "largest_force_ev_per_angstrom": 0.008, "relaxed_positions_of_atoms_that_moved_over_0.15_angstrom": {"N26": [3.45, 3.48, 1.09], "N32": [9.24, 9.9, 10.01], "N38": [4.41, 9.6, 10.15], "O46": [2.07, 9.85, 6.66], "O53": [3.93, 11.2, 7.59], "O54": [7.2, 0.36, 8.98], "O63": [4.26, 1.7, 10.09], "Si72": [7.56, 10.3, 10.26], "In110": [5.21, 0.39, 8.97]}}, {"charge": "−1", "unpaired_electrons": 0, "lowest_of_the_charges_tried_at_fermi_levels": "above 0.67 eV and below 4.53 eV", "formation_energy_in_r2scan_ev": 7.29, "correction_included_in_hse06_ev": 0.15, "bonds_of_the_added_In": "O at 1.94, O at 1.97, O at 2.02, N at 2.05 Å", "unpaired_electrons_tried_in_either_method": [0], "starts": {"HSE06": 1, "r²SCAN": 8}, "largest_force_ev_per_angstrom": 0.012, "relaxed_positions_of_atoms_that_moved_over_0.15_angstrom": {"N26": [3.44, 3.5, 1.09], "N32": [9.21, 9.93, 9.98], "N38": [4.34, 9.6, 10.16], "N41": [4.48, 10.65, 5.05], "O52": [1.51, 5.36, 0.63], "O53": [4.14, 11.35, 7.4], "O54": [7.1, 0.34, 8.94], "O63": [4.19, 1.73, 10.07], "Si72": [7.5, 10.3, 10.21], "Si84": [4.5, 3.24, 10.34], "In110": [5.08, 0.3, 9.04]}}, {"charge": "−2", "unpaired_electrons": 1, "carriers": "some trapped elsewhere in the film", "lowest_of_the_charges_tried_at_fermi_levels": "above 4.53 eV", "formation_energy_in_r2scan_ev": 11.08, "correction_included_in_hse06_ev": 0.77, "bonds_of_the_added_In": "O at 1.93, O at 1.97, O at 2.02, N at 2.04 Å", "atoms_with_most_spin": [{"atom": "Si104", "spin": 0.54, "from_the_added_atom_angstrom": 5.0, "bonds": "N at 1.75, N at 1.82, N at 1.88 Å"}, {"atom": "N44", "spin": 0.1, "from_the_added_atom_angstrom": 6.8, "bonds": "Si at 1.64, Si at 1.68 Å"}], "other_minima": [{"uncorrected_energy_over_this_in_hse06_ev": 0.16, "unpaired_electrons": 1}], "unpaired_electrons_tried_in_either_method": [1], "starts": {"HSE06": 2, "r²SCAN": 12}, "largest_force_ev_per_angstrom": 0.011, "relaxed_positions_of_atoms_that_moved_over_0.15_angstrom": {"N11": [1.39, 10.6, 1.0], "N12": [2.18, 7.97, 0.26], "N26": [3.44, 3.49, 1.1], "N30": [0.54, 9.52, 9.07], "N32": [9.19, 9.95, 9.89], "N37": [-0.02, 6.07, 4.27], "N38": [4.32, 9.58, 10.2], "N41": [4.54, 10.72, 5.07], "N44": [0.34, 7.6, 1.93], "O46": [2.12, 9.88, 6.52], "O53": [3.98, 11.29, 7.45], "O54": [7.03, 0.32, 8.89], "O63": [4.19, 1.74, 10.05], "Si70": [3.75, 10.11, 6.43], "Si72": [7.49, 10.3, 10.15], "Si73": [10.45, 6.85, 2.88], "Si84": [4.49, 3.24, 10.34], "Si104": [0.81, 9.07, 0.22], "In110": [5.01, 0.26, 9.04]}}]}